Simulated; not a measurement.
{"formula": "Re", "space_group": "P6_3/mmc", "property": "relaxed structure and ground state", "method": {"name": "r²SCAN+D3", "program": "dft", "in_general": "The crystal is relaxed with density functional theory in a plane-wave PAW code, using r²SCAN+D3, with spin. That is r²SCAN, a meta-GGA functional, with the D3(BJ) correction for dispersion forces. DFT starts from a learned potential's guess (PET-MAD or PET-OMat) where that lies near the starting structure, and from the starting structure too where the guess goes far. A few collinear magnetic orders are tried wherever a moment survives, and the relaxation keeps the starting symmetry unless such an order lowers it. All this is at 0 K, for perfectly ordered crystals, without zero-point energy, spin–orbit coupling or a Hubbard U. D3 adds an attraction between pairs of atoms, whose strength goes by their elements and their numbers of neighbours. It is used with Becke–Johnson damping and without its three-body term. D4 has one, but its pair terms differ too, since they depend on charges and have other fitted numbers. In the binding between layers, chains or molecules, that difference outweighed the triples in about half of 38 crystals that we compared. For some elements the pairs' strength can change abruptly with the number of neighbours, which put steps of up to 75 meV per atom in the energies of their measured crystals as we scaled the cells. Such steps turned up with Cr, Mn, Fe, Co, Ni, Ge, Mo, Tc, Ru, Pd, In, Sn, W, Re, Tl and Pb, though seldom with some of them."}, "notes": ["The dispersion term of r²SCAN+D3 can change abruptly with an atom's number of neighbours. As we scaled measured crystals' cells, this put steps of up to 8 meV per atom in the energies of some with Re. We didn't check this crystal or its elements' references for such a step. One could make its cell and energy wrong."], "structure": {"cell": {"a": 2.75, "c": 4.449}, "sites": [["Re", "2c", "1/3", "2/3", 0.25]], "relaxed_in": "r²SCAN+D3", "starting_structure": "a measured one from the Crystallography Open Database", "before_relaxation": {"space_group": "P6_3/mmc", "cell": {"a": 2.761, "c": 4.458}, "sites": [["Re", "2c", "1/3", "2/3", 0.25]]}}, "values": {"volume_Å3_per_atom": 14.57, "density_g_per_cm3": 21.22, "formation_energy_eV_per_atom": 0.0, "band_gap_eV": 0.0, "magnetic_order": "none"}, "measured": ["Measured at an unlisted temperature: a = 2.761 Å and c = 4.458 Å (Wyckoff, Crystal Structures, volume 1, 1963; COD 9008512). The relaxed volume is 1.0% smaller."], "notes_on_the_results": {"notes": ["Relaxed Re: space group P6_3/mmc, 2 atoms in the primitive cell, 14.57 Å³ per atom, 21.22 g/cm³", "Neighbours: Re has 12 Re (6 at 2.73 and 6 at 2.75 Å) [anticuboctahedron].", "Formation energy: 0.000 eV per atom, from hcp Re (space group P6_3/mmc).", "Magnetism: no moments. No lower state came from starting with parallel spins.", "Band gap (r²SCAN+D3): none, so it is a metal. The density of states at the Fermi level, averaged over about 0.1 eV, is 0.71 per eV per atom."]}, "run_times": {"this_calculation": ["r²SCAN+D3 single point, 3 runs (2 atoms): from 3 s (320 k-points, spin-polarised) to 8 s (2,250 k-points, spin-polarised, light settings) on 4 vCPUs, summing to 14 s.", "r²SCAN+D3 relaxation, 2 runs (2 atoms): 13 s (3,564 k-points, 5 steps) and 19 s (8,640 k-points, 4 steps) on 4 vCPUs (AMD EPYC).", "r²SCAN+D3 single point with band energies (2 atoms, 1,764 k-points, bands at 502 k-points): 5 s on 4 vCPUs (AMD EPYC).", "s-dftd3, D3 dispersion energies at several volumes (2 atoms): 1 s on 4 vCPUs (AMD EPYC).", "Together these used 3.5 vCPU-minutes."]}}